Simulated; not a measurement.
{"formula": "LiNO3", "space_group": "R-3c", "property": "cell", "units": {"volume": "Å³ per atom", "a": "Å", "c": "Å"}, "notes": ["A calculated cell leaves out zero-point and thermal expansion, unless its method names them.", "The starting structure is a calculated one from the Materials Project, with 10 atoms in the primitive cell.", "A method without structure_from relaxed the crystal itself. Its time sums all of its runs on this crystal, with any search of magnetic orders. A method with structure_from starts from that ground state, whose runs its time leaves out, and so does one with relaxed_again_from, which then relaxes the crystal by its own method. Runs on elements and free atoms, which many crystals share, are mostly left out too. Machines differ, so like runs' times can differ severalfold. K-points are counted before symmetry."], "calculated": {"learned potentials": [{"method": "MACE-MPA-0 (a learned potential that was trained on PBE), at its own relaxed structure and not DFT's", "program": "UPET 0.3.1; MACE 0.3.16; ASE 3.30", "calculation": "a look by learned potentials", "values": {"volume": 10.35}, "vCPU_hours": 0.41, "longest_run": "The learned potentials MACE-MPA-0, PET-MAD, PET-OMat and PET-OMATPES, relaxation in each (16 atoms): 55 s on 4 vCPUs (AMD EPYC)", "time_is_shared_with": ["PET-MAD", "PET-OMATPES", "PET-OMat"]}, {"method": "PET-MAD (a learned potential that was trained on r²SCAN), at its own relaxed structure and not DFT's", "program": "UPET 0.3.1; MACE 0.3.16; ASE 3.30", "calculation": "a look by learned potentials", "values": {"volume": 9.49}, "vCPU_hours": 0.41, "longest_run": "The learned potentials MACE-MPA-0, PET-MAD, PET-OMat and PET-OMATPES, relaxation in each (16 atoms): 55 s on 4 vCPUs (AMD EPYC)", "time_is_shared_with": ["PET-OMATPES", "PET-OMat", "MACE-MPA-0"]}, {"method": "PET-OMat (a learned potential that was trained on PBE), at its own relaxed structure and not DFT's", "program": "UPET 0.3.1; MACE 0.3.16; ASE 3.30", "calculation": "a look by learned potentials", "values": {"volume": 9.98}, "vCPU_hours": 0.41, "longest_run": "The learned potentials MACE-MPA-0, PET-MAD, PET-OMat and PET-OMATPES, relaxation in each (16 atoms): 55 s on 4 vCPUs (AMD EPYC)", "time_is_shared_with": ["PET-MAD", "PET-OMATPES", "MACE-MPA-0"]}, {"method": "PET-OMATPES (a learned potential that was trained on r²SCAN), at its own relaxed structure and not DFT's", "program": "UPET 0.3.1; MACE 0.3.16; ASE 3.30", "calculation": "a look by learned potentials", "values": {"volume": 9.33}, "vCPU_hours": 0.41, "longest_run": "The learned potentials MACE-MPA-0, PET-MAD, PET-OMat and PET-OMATPES, relaxation in each (16 atoms): 55 s on 4 vCPUs (AMD EPYC)", "time_is_shared_with": ["PET-MAD", "PET-OMat", "MACE-MPA-0"]}], "the local density approximation": [{"method": "LDA", "program": "our DFT code", "values": {"volume": 8.71, "a": 4.59, "c": 14.326}, "vCPU_hours": 0.024, "longest_run": "Our DFT code, LDA relaxation (10 atoms, 100 k-points, 6 steps): 4 s on 4 vCPUs (AMD EPYC)"}], "GGAs": [{"method": "AM05", "program": "VASP 6.6.1", "values": {"volume": 9.89, "a": 4.734, "c": 15.284}}, {"method": "BLYP", "program": "our DFT code", "values": {"volume": 10.38, "a": 4.794, "c": 15.641}, "vCPU_hours": 0.027, "longest_run": "Our DFT code, BLYP single point with band energies (10 atoms, 108 k-points, bands at 91 k-points): 5 s on 4 vCPUs (AMD EPYC)"}, {"method": "PBE", "program": "VASP 6.6.1", "values": {"volume": 10.07, "a": 4.754, "c": 15.431}}, {"method": "PBE", "program": "our DFT code", "values": {"volume": 10.11, "a": 4.76, "c": 15.457}, "vCPU_hours": 0.023, "longest_run": "Our DFT code, PBE relaxation (10 atoms, 108 k-points, 7 steps): 4 s on 4 vCPUs (AMD EPYC)"}, {"method": "PBEsol", "program": "our DFT code", "values": {"volume": 9.5, "a": 4.691, "c": 14.954}, "vCPU_hours": 0.023, "longest_run": "Our DFT code, PBEsol relaxation (10 atoms, 108 k-points, 5 steps): 4 s on 4 vCPUs (AMD EPYC)"}, {"method": "PBEsol", "program": "VASP 6.6.1", "values": {"volume": 9.51, "a": 4.69, "c": 14.977}}, {"method": "revPBE", "program": "our DFT code", "values": {"volume": 10.92, "a": 4.852, "c": 16.06}, "vCPU_hours": 0.028, "longest_run": "Our DFT code, revPBE relaxation (10 atoms, 108 k-points, 7 steps): 4 s on 4 vCPUs (AMD EPYC)"}, {"method": "RPBE", "program": "our DFT code", "values": {"volume": 11.05, "a": 4.865, "c": 16.166}, "vCPU_hours": 0.028, "longest_run": "Our DFT code, RPBE relaxation (10 atoms, 108 k-points, 7 steps): 4 s on 4 vCPUs (AMD EPYC)"}], "GGAs with dispersion forces": [{"method": "BEEF-vdW", "program": "VASP 6.6.1", "values": {"volume": 10.33, "a": 4.779, "c": 15.671}}, {"method": "optB86b-vdW", "program": "VASP 6.6.1", "values": {"volume": 9.55, "a": 4.7, "c": 14.975}}, {"method": "optB88-vdW", "program": "VASP 6.6.1", "values": {"volume": 9.54, "a": 4.698, "c": 14.97}}, {"method": "PBE+D3", "program": "our DFT code", "values": {"volume": 9.65, "a": 4.705, "c": 15.103}, "vCPU_hours": 0.026, "longest_run": "Our DFT code, PBE+D3 relaxation (10 atoms, 108 k-points, 7 steps): 4 s on 4 vCPUs (AMD EPYC)"}, {"method": "rev-vdW-DF2", "program": "VASP 6.6.1", "values": {"volume": 9.58, "a": 4.704, "c": 15}}, {"method": "revPBE+D3", "program": "our DFT code", "values": {"volume": 9.82, "a": 4.729, "c": 15.214}, "vCPU_hours": 0.026, "longest_run": "Our DFT code, revPBE+D3 relaxation (10 atoms, 108 k-points, 7 steps): 4 s on 4 vCPUs (AMD EPYC)"}, {"method": "rVV10", "program": "VASP 6.6.1", "values": {"volume": 9.52, "a": 4.696, "c": 14.955}}, {"method": "vdW-DF-cx", "program": "VASP 6.6.1", "values": {"volume": 9.66, "a": 4.715, "c": 15.046}}, {"method": "vdW-DF2", "program": "VASP 6.6.1", "values": {"volume": 9.99, "a": 4.753, "c": 15.321}}, {"method": "vdW-DF3-opt2", "program": "VASP 6.6.1", "values": {"volume": 9.44, "a": 4.686, "c": 14.887}}], "meta-GGAs": [{"method": "LAK", "program": "VASP 6.6.1", "values": {"volume": 9.41, "a": 4.673, "c": 14.933}}, {"method": "MS2", "program": "VASP 6.6.1", "values": {"volume": 9.5, "a": 4.679, "c": 15.034}}, {"method": "r²SCAN", "program": "our DFT code", "values": {"volume": 9.44, "a": 4.676, "c": 14.959}, "vCPU_hours": 0.028, "longest_run": "Our DFT code, r²SCAN single point with band energies (10 atoms, 108 k-points, bands at 92 k-points): 5 s on 4 vCPUs (AMD EPYC)"}, {"method": "r²SCAN", "program": "VASP 6.6.1", "values": {"volume": 9.48, "a": 4.679, "c": 14.991}}, {"method": "r²SCAN", "program": "ABINIT 10.8.3", "values": {"volume": 9.51, "a": 4.686, "c": 15.008}}, {"method": "r²SCAN+D3", "program": "our DFT code", "values": {"volume": 9.26, "a": 4.653, "c": 14.818}, "vCPU_hours": 0.03, "longest_run": "Our DFT code, r²SCAN+D3 single point with band energies (10 atoms, 100 k-points, bands at 92 k-points): 5 s on 4 vCPUs (AMD EPYC)"}, {"method": "r²SCAN+D4", "program": "our DFT code", "values": {"volume": 9.31, "a": 4.658, "c": 14.865}, "vCPU_hours": 0.029, "longest_run": "Our DFT code, r²SCAN+D4 relaxation (10 atoms, 108 k-points, 6 steps): 5 s on 4 vCPUs (AMD EPYC)"}, {"method": "r²SCAN+rVV10", "program": "our DFT code", "values": {"volume": 9.21, "a": 4.648, "c": 14.774}, "vCPU_hours": 0.031, "longest_run": "Our DFT code, r²SCAN+rVV10 relaxation (10 atoms, 108 k-points, 6 steps): 5 s on 4 vCPUs (AMD EPYC)"}, {"method": "SCAN", "program": "VASP 6.6.1", "values": {"volume": 9.34, "a": 4.662, "c": 14.878}}], "hybrid functionals": [{"method": "B3LYP", "program": "our DFT code", "values": {"volume": 9.9, "a": 4.722, "c": 15.389}, "vCPU_hours": 0.15, "longest_run": "Our DFT code, B3LYP relaxation (10 atoms, 50 k-points, 7 steps): 16 s on 16 vCPUs (Intel Xeon)"}, {"method": "HSE06", "program": "our DFT code", "values": {"volume": 9.72, "a": 4.693, "c": 15.287}, "vCPU_hours": 0.2, "longest_run": "Our DFT code, HSE06 relaxation (10 atoms, 50 k-points, 6 steps): 25 s on 16 vCPUs (AMD EPYC)"}, {"method": "HSE06", "program": "VASP 6.6.1", "values": {"volume": 9.72, "a": 4.697, "c": 15.27}}, {"method": "HSE06+D3", "program": "our DFT code", "values": {"volume": 9.33, "a": 4.647, "c": 14.976}, "vCPU_hours": 0.13, "longest_run": "Our DFT code, HSE06+D3 relaxation (10 atoms, 50 k-points, 6 steps): 13 s on 16 vCPUs (AMD EPYC)"}, {"method": "HSEsol", "program": "our DFT code", "values": {"volume": 9.28, "a": 4.644, "c": 14.902}, "vCPU_hours": 0.2, "longest_run": "Our DFT code, HSEsol relaxation (10 atoms, 50 k-points, 5 steps): 26 s on 16 vCPUs (Intel Xeon)"}, {"method": "PBE0", "program": "our DFT code", "values": {"volume": 9.7, "a": 4.694, "c": 15.251}, "vCPU_hours": 0.15, "longest_run": "Our DFT code, PBE0 relaxation (10 atoms, 50 k-points, 7 steps): 17 s on 16 vCPUs (Intel Xeon)"}, {"method": "r²SCAN0", "program": "our DFT code", "values": {"volume": 9.27, "a": 4.638, "c": 14.931}, "vCPU_hours": 0.17, "longest_run": "Our DFT code, r²SCAN0 relaxation (10 atoms, 50 k-points, 7 steps): 24 s on 16 vCPUs (Intel Xeon)"}, {"method": "r²SCANh", "program": "our DFT code", "values": {"volume": 9.37, "a": 4.66, "c": 14.952}, "vCPU_hours": 0.14, "longest_run": "Our DFT code, r²SCANh relaxation (10 atoms, 50 k-points, 6 steps): 15 s on 16 vCPUs (AMD EPYC)"}]}, "without_a_value": [{"methods": ["revTPSS in VASP"], "why": "Our set-up doesn't run it."}, {"methods": ["r²SCAN-L in VASP"], "why": "Our set-up doesn't run it."}, {"methods": ["OFR2 in VASP"], "why": "Our set-up doesn't run it."}]}